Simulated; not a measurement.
{"formula": "In3ZrSe6", "space_group": "P2_1/m", "property": "relaxed structure and formation energy", "method": {"name": "r²SCAN+rVV10", "program": "dft"}, "notes": ["The hull is built from a list of measured and predicted phases of these elements, in the same method. Most of those were relaxed by a learned potential and then loosely by DFT, which in a few left the potential's cell as it was.", "In our tests the cohesive energies of 22 transition metals missed by 0.4 eV per atom on average, and a compound carries its elements' errors in proportion.", "The states at the Fermi level are averaged over about 0.1 eV.", "A label such as In1 counts that element's sites, in the structure's order.", "The formation energy is relative to fcc In, ω-Zr (lower in r²SCAN+rVV10 than its usual form) and trigonal Se.", "Our list of phases has no other structure of this formula, so none was compared."], "structure": {"cell": {"a": 11.723, "b": 3.908, "c": 12.571, "beta": 113.94}, "sites": [["In", "2e", 0.0743, 0.25, 0.4494], ["In", "2e", 0.6119, 0.25, 0.3047], ["In", "2e", 0.7968, 0.25, 0.7915], ["Zr", "2e", 0.3152, 0.25, 0.9823], ["Se", "2e", 0.3249, 0.25, 0.5412], ["Se", "2e", 0.3577, 0.25, 0.2355], ["Se", "2e", 0.5058, 0.25, 0.899], ["Se", "2e", 0.7564, 0.25, 0.1938], ["Se", "2e", 0.8585, 0.25, 1.0134], ["Se", "2e", 0.9596, 0.25, 0.7066]], "relaxed_in": "r²SCAN+rVV10", "before_relaxation": {"source": "a calculated one from the Alexandria database", "space_group": "P2_1/m", "cell": {"a": 11.875, "b": 3.941, "c": 13.046, "beta": 111.91}, "sites": [["In", "2e", 0.0795, 0.25, 0.4541], ["In", "2e", 0.6202, 0.25, 0.2958], ["In", "2e", 0.7871, 0.25, 0.7831], ["Zr", "2e", 0.32, 0.25, 0.9922], ["Se", "2e", 0.3241, 0.25, 0.5547], ["Se", "2e", 0.3655, 0.25, 0.2335], ["Se", "2e", 0.5018, 0.25, 0.9006], ["Se", "2e", 0.7553, 0.25, 0.1749], ["Se", "2e", 0.849, 0.25, 0.9982], ["Se", "2e", 0.9518, 0.25, 0.6975]]}}, "values": {"formation_energy_eV_per_atom": -0.839, "energy_above_hull_meV_per_atom": 100, "cohesive_energy_eV_per_atom": 3.85, "band_gap_eV": 0.0, "states_at_fermi_level_per_eV_per_atom": 0.22, "unenhanced_sommerfeld_coefficient_mJ_per_K2_per_mol_of_atoms": 0.53, "density_g_per_cm3": 5.74, "volume_Å3_per_atom": 26.32, "magnetic_order": "none", "dimensions_of_bonding": 3, "is_polar": false, "nearest_neighbours_Å": {"In–Se": 2.54, "Zr–Se": 2.81}, "neighbours": {"In1": "3 Se (2 at 2.68 and 1 at 2.69 Å) and 2 In at 3.21 Å [InSe₃, with angles of 94 and 97°]", "In2": "6 Se at 2.59 to 3.07 Å", "In3": "4 Se (1 at 2.54, 1 at 2.58 and 2 at 2.59 Å) [InSe₄, with angles of 91, 98, 122 and 123°]", "Zr": "8 Se at 2.81 to 3.02 Å", "Se1 and Se6": "3 In at 2.54 to 2.69 Å", "Se2": "3 In (2 at 2.59 and 1 at 2.75 Å) and 1 Zr at 3.02 Å", "Se3": "3 Zr (2 at 2.81 and 1 at 2.83 Å) and 2 In at 3.07 Å", "Se4 and Se5": "1 In at 2.58 to 2.59 Å, 2 Zr at 2.81 to 2.84 Å and 1 Se at 2.96 Å"}, "shortest_distances_of_other_pairs_Å": {"Zr–Zr": 3.91}, "lowest_mixture_of_other_formulas": [{"formula": "In2Se3", "space_group": "I4_1/amd", "share_of_atoms": 0.5, "formation_energy_eV_per_atom": -0.674, "structure_is_by_analogy": true}, {"formula": "ZrSe2", "space_group": "P-3m1", "share_of_atoms": 0.3, "formation_energy_eV_per_atom": -1.57, "structure_is_from": "the Materials Project"}, {"formula": "InSe", "space_group": "R3m", "share_of_atoms": 0.2, "formation_energy_eV_per_atom": -0.654, "structure_is_from": "the Materials Project"}], "energy_above_that_mixture_meV_per_atom": 100}, "notes_on_the_results": {"notes": ["DFT reaches this structure both by itself and after a learned potential has taken the relaxation's first steps. No distortion of lower symmetry was looked for, except any that an order of spins or orbitals brings, so the crystal may be unstable against one.", "Through its 3 Se, In1 shares corners with 6 In (In–Se–In 94 to 113°). Through its 6 Se, In2 shares a face with 1 Zr, edges with 2 In and 2 Zr, and corners with 4 In (In–Se–In 104 to 131°) and 2 Zr. Through its 4 Se, In3 shares edges with 2 Zr, and corners with 6 In (In–Se–In 98 to 131°). Through its 8 Se, Zr shares faces with 1 In and 2 Zr, edges with 4 In and 2 Zr, and corners with 2 In.", "No lower state came from starting with parallel spins.", "It has no gap, as the valence and conduction bands overlap, by at least 0.38 eV."], "on_the_method": {"known_error": "On compounds with a large volume per atom in our tests, it missed measured formation enthalpies by 0.06 eV per atom and volumes by 1.7% on average. Its competing phases and elements may have used any of our builds. Put on one zero, their energies agreed within 0.13 meV per atom in nine of ten, but about one magnetic run in fifty ended in another state."}}, "run_times": {"relaxation_and_ground_state": ["The learned potential PET-MAD, first guess at the structure, which DFT may not use (20 atoms): 16 s on 4 vCPUs (Intel Xeon).", "r²SCAN+rVV10 single point, 6 runs (20 atoms): from 12 s (70 k-points, light settings) to 29 s (168 k-points) on 16 vCPUs (AMD EPYC), summing to 1.9 min.", "r²SCAN+rVV10 relaxation, 2 runs (20 atoms, 8 steps): 27 s (36 k-points) and 38 s (80 k-points) on 16 vCPUs (AMD EPYC).", "r²SCAN+rVV10 single point with band energies, 2 runs (20 atoms, 90 k-points): 29 s (bands at 68 k-points) and 50 s (bands at 156 k-points) on 16 vCPUs (AMD EPYC).", "Together these used 70 vCPU-minutes."]}}